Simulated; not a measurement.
{"formula": "TmCoSi", "space_group": "Pnma", "property": "magnetic moments under pressure", "method": {"name": "r²SCAN, from cells of slightly less and more volume with the shape and atoms relaxed, at 0 K", "program": "our DFT code", "known_error": "In our tests of r²SCAN on three strongly magnetic metals, the net moment's fall with pressure was within 12% of the measured one in two of them, but three times too small in YFe₂, and in 29 crystals whose d ln m/d ln V was 1 or more, another meta-GGA found no magnetic order in half, and typically differed by a factor of two in the rest; none of those tests used our PAW files with 4f in the core."}, "notes": ["The remaining notes are on the crystal's structure and ground state.", "A real form can lie above another if it is made at high pressure or temperature. DFT can also misrank two forms, as r²SCAN puts rutile above anatase, and hcp Co above bcc.", "Tm is calculated as trivalent, with its 4f electrons held in the core, so their moment and levels are left out. Its PAW file is pslibrary's, regenerated with an added f projector that was set by agreement with VASP.", "r²SCAN puts the magnetic metals Cr, Fe and Co too low in energy beside many of their compounds, so one that has been made can seem unstable, most of all where that element is among its competing phases.", "r²SCAN can give a metal moments that are too large, or that the real one lacks, and can choose the wrong order."], "caution": "The crystal's structure or ground state is in some doubt; see the notes after the results.", "values": {"log_moment_slope_with_log_volume": 4.05, "hydrostatic_bulk_modulus_GPa": 113}, "structure": {"cell": {"a": 6.755, "b": 4.142, "c": 6.869}, "sites": [["Tm", "4c", 0.0173, 0.25, 0.194], ["Co", "4c", 0.3462, 0.25, 0.9327], ["Si", "4c", 0.1969, 0.25, 0.6035]], "relaxed_in": "r²SCAN", "starting_structure": "a calculated one from the Materials Project"}, "ground_state": {"method": "r²SCAN", "program": "our DFT code", "energy_above_hull_meV_per_atom": 9, "magnetic_order_without_4f_moments": "antiferromagnetic"}, "notes_on_the_results": {"notes": ["With 2% less and more volume (steps of 0.02 in ln V), and the shape and atoms relaxed, in the same magnetic order, the pressure changes by +2.35 and −2.17 GPa, which is a bulk modulus of 113 GPa. Each 1% of volume changes a by 0.28%, b by 0.26% and c by 0.46%.", "The integral of the spin density's size, which is 0.39 μB per atom, changes by −8.38% when squeezed and by +7.83% when stretched, so d ln m/d ln V is 4.05.", "The remaining notes are on the crystal's structure and ground state.", "The crystal lies 9 meV per atom above another structure of this formula, one built by analogy with a form of TbCoSi, in space group P4/nmm."]}, "run_times": {"this_property": ["Our DFT code, r²SCAN relaxation in a fixed cell, 6 runs (12 atoms, 450 k-points, spin-polarised): from 29 s (1 step) to 67 s (4 steps) on 16 vCPUs (AMD EPYC), summing to 5.2 min."]}}